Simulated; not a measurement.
{"formula": "YF3", "space_group": "Cmcm", "property": "relaxed structure and formation energy", "method": {"name": "r²SCAN", "program": "dft", "known_error": "On oxides and halides in our tests, it missed measured formation enthalpies by 0.07 eV per atom and volumes by 1% on average. Its competing phases and elements may have used any of our builds. Put on one zero, their energies agreed within 0.13 meV per atom in nine of ten, but about one magnetic run in fifty ended in another state."}, "notes": ["A learned potential took the relaxation's first steps, and DFT finished it. No distortion of lower symmetry was looked for, except any that an order of spins or orbitals brings, so the crystal may be unstable against one.", "The hull is built from a list of measured and predicted phases of these elements, in the same method. Most of those were relaxed by a learned potential and then loosely by DFT, which in a few left the potential's cell as it was.", "In our tests the cohesive energies of 22 transition metals missed by 0.4 eV per atom on average, and a compound carries its elements' errors in proportion.", "A label such as F1 counts that element's sites, in the structure's order.", "The formation energy is relative to hcp Y (ferromagnetic in r²SCAN, unlike the real metal; the moments lower that metal by about 40 meV per Y atom) and F₂ molecules.", "The gap of a halide in r²SCAN is typically 25 to 35% too narrow, by our tests."], "structure": {"cell": {"a": 3.588, "b": 7.747, "c": 6.886}, "sites": [["Y", "4c", 0, 0.2511, 0.25], ["F", "4c", 0, 0.5506, 0.25], ["F", "8f", 0, 0.1565, 0.5663]], "relaxed_in": "r²SCAN", "before_relaxation": {"source": "a calculated one from the Open Quantum Materials Database", "space_group": "Cmcm", "cell": {"a": 3.557, "b": 7.608, "c": 6.805}, "sites": [["Y", "4c", 0, 0.25, 0.25], ["F", "4c", 0, 0.5507, 0.25], ["F", "8f", 0, 0.1525, 0.5654]]}}, "values": {"formation_energy_eV_per_atom": -4.459, "energy_above_hull_meV_per_atom": 27, "cohesive_energy_eV_per_atom": 6.15, "band_gap_eV": 8.36, "gap_is_direct": false, "least_direct_gap_eV": 8.44, "density_g_per_cm3": 5.06, "volume_Å3_per_atom": 11.96, "magnetic_order": "none", "dimensions_of_bonding": 3, "is_polar": false, "nearest_neighbours_Å": {"Y–F": 2.3}, "neighbours": {"Y": "9 F at 2.30 to 2.37 Å", "F1": "3 Y (1 at 2.32 and 2 at 2.37 Å)", "F2": "3 Y (1 at 2.30 and 2 at 2.31 Å)"}, "shortest_distances_of_other_pairs_Å": {"Y–Y": 3.59}, "lowest_mixture_of_other_formulas": [{"formula": "Y4F15", "space_group": "R-3c", "share_of_atoms": 0.95, "formation_energy_eV_per_atom": -3.616, "structure_is_by_analogy": true}, {"formula": "Y", "share_of_atoms": 0.05}], "energy_above_that_mixture_meV_per_atom": -1024}, "measured": ["Measured on YF3 (Pnma): cohesive energy 6.14 eV per atom (heats of formation).", "Measured on YF3 (Pnma): density 5.069 g/cm³.", "Measured on YF3 (orthorhombic YF3 type, Pnma): density 5.069 g/cm³ (X-ray density, X-ray diffraction).", "Measured on YF3 (orthorhombic, Pnma): density 5 g/cm³.", "Measured on YF3 (YF3 type, Pnma): formation enthalpy -1720 kJ/mol.", "Measured on YF3 (orthorhombic, Pnma): formation enthalpy -1718 kJ/mol.", "Measured on YF3 (Pnma): formation enthalpy -1718.8 kJ/mol (298 K).", "Measured on YF3 (Pnma): volume 11.96 Å³/atom (diffraction)."], "notes_on_the_results": {"notes": ["Through its 9 F, Y shares faces with 2 Y, edges with 4 Y, and corners with 4 Y.", "The crystal lies 27 meV per atom above another structure of this formula, a measured one (COD 4124705) in space group Pnma. That structure has a formation energy of −4.486 eV per atom and 12.0 Å³ per atom, and is listed with 16 atoms in its primitive cell. On its own mesh of k-points, that structure's gap is 8.7 eV in r²SCAN.", "No moments survive from a start with parallel spins.", "The band gap is indirect, from Γ to the zone-boundary point k = (0, 1, 0). The least direct gap lies at the zone-boundary point k = (0, 1, 0). Here k is in the reciprocal axes of the conventional cell."]}, "run_times": {"relaxation_and_ground_state": ["The learned potential PET-MAD, first guess at the structure, which DFT may not use (8 atoms): 15 s on 4 vCPUs (AMD EPYC).", "r²SCAN single point, 2 runs (8 atoms): 7 s (120 k-points, spin-polarised) and 8 s (432 k-points) on 4 vCPUs (AMD EPYC).", "r²SCAN relaxation (8 atoms, 120 k-points, 5 steps): 6 s on 4 vCPUs (AMD EPYC).", "r²SCAN single point with band energies, 2 runs (8 atoms, 120 k-points): 6 s (bands at 8 k-points) and 10 s (bands at 134 k-points) on 4 vCPUs (AMD EPYC).", "Together these used 3.5 vCPU-minutes."]}}